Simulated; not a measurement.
{"formula": "ScCmO3", "space_group": "Pnma", "property": "electric field gradients and quadrupole couplings", "method": {"name": "r²SCAN", "program": "dft", "known_error": "In our tests on 74 crystals, none a known magnet or with a U, 83 quadrupole couplings lay typically 10% from the measured ones, but small ones can be far off, and in four salts with nearly degenerate d orbitals Fe's Mössbauer splittings were mostly 1.6 to 3 times too large."}, "notes": ["The gradients are for atoms at rest. Vzz is the tensor's principal value of largest size. A coupling is the size of eQVzz/h, for the isotope's tabulated quadrupole moment Q (Stone, IAEA, INDC(NDS)-0833, 2021). A site's number counts its element's sites in the structure's order.", "Spin–orbit coupling is left out, which can move the gradients at and beside Cm. In our tests it moved some heavy elements' by next to nothing, and Bi's in Bi₂Se₃ by over half.", "The gradients are those of the magnetic state, whose order, uneven filling of the orbitals or slight distortion can give a site a gradient or an asymmetry that the structure's symmetry forbids. Where it makes a site's atoms differ, the largest is given. An NQR line leaves out the hyperfine field of that order, which would split it.", "The remaining notes are on the crystal's structure and ground state.", "Nearly all the compounds of Cm from which the hull is built are copies of like elements' compounds, so a missing competing phase is likelier than usual.", "The gap in r²SCAN is typically 20 to 30% too narrow, by our tests.", "With spin–orbit coupling a gap in r²SCAN is usually too narrow, so it needn't be nearer the real one than the gap without.", "r²SCAN can choose the wrong magnetic order, or give one to a crystal that really has none."], "structure": {"cell": {"a": 5.784, "b": 8.006, "c": 5.545}, "sites": [["Sc", "4a", 0, 0, 0], ["Cm", "4c", 0.0568, 0.25, 0.4832], ["O", "4c", 0.457, 0.25, 0.6143], ["O", "8d", 0.1982, 0.56, 0.6965]], "relaxed_in": "r²SCAN", "starting_structure": "a guess, made by putting other elements into another crystal's structure, with its cell estimated from like compounds, by learned potentials and a fit to DFT's volumes"}, "values": {"sites": {"Sc": {"Vzz_1e21_V_per_m2": -0.95, "asymmetry": 0.79, "Vzz_axis": "at 16° to its shortest bond (to O)", "isotope": "45Sc", "quadrupole_coupling_size_MHz": 5.07, "highest_NQR_line_MHz": 1.01}, "Cm": {"Vzz_1e21_V_per_m2": null}, "O1": {"Vzz_1e21_V_per_m2": 0.91, "asymmetry": 0.07, "isotope": "17O", "quadrupole_coupling_size_MHz": 0.562, "highest_NQR_line_MHz": 0.168}, "O2": {"Vzz_1e21_V_per_m2": 2.18, "asymmetry": 0.33, "isotope": "17O", "quadrupole_coupling_size_MHz": 1.35, "highest_NQR_line_MHz": 0.396}}}, "ground_state": {"method": "r²SCAN", "program": "dft", "energy_above_hull_meV_per_atom": 0, "magnetic_order": "antiferromagnetic"}, "notes_on_the_results": {"notes": ["In 10²¹ V/m², Vzz comes out as −35.8 (asymmetry 0.48) at Cm. That isn't given as a value, since the f shell may be partly filled, and this calculation can't be relied on for which of its orbitals are filled."]}, "run_times": {"this_property": ["r²SCAN single point with electric field gradients (20 atoms, 150 k-points, spin-polarised): 47 s on 16 vCPUs (Intel Xeon)."]}}